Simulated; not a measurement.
{"series": "In in place of Cu at the grain boundaries of CuAl2 (θ phase)", "what_changes": "the boundary", "about": "These values are gathered from the members' own records, and the series may have further members that aren't given here. A pair of members is compared in the methods that have both. The methods disagree on it if two put it in opposite orders, each by more than any stated margin, and it's otherwise too close to tell if one is within that margin. Signs are counted likewise. A percentage is null where the mean size is within the margin. Agreement between methods doesn't show that they're right.", "quantities": [{"quantity": "segregation energy, in eV: the guest's lowest form at the boundary less its lowest in the bulk, so negative where it's bound", "methods_and_checks": ["r²SCAN relaxations, from a learned potential's search, with the other methods as single points on those structures, scaled to their own lattices. They're at 0 K, with one guest in a small periodic cell. A guest is kept to its named sort of site, in the bulk too, though it may prefer another. In our tests on 6 cases in conducting compounds, twice the area moved the lowest segregation energy by 0.03 eV on average (3% of the mean size, and at most 0.05 eV), and the change in the work of separation by 0.02 eV on average (2% of the mean size, and at most 0.03 eV). Harder searches on other potentials found a form over 0.05 eV lower, in the bulk or at the boundary, in 1 of 20 random cases, and on the faces in 1 of 20. The wider cells were of NiAl, RuAl and TiN, the searches were in those, ZrN and TaN, and neither had a silicide or an antisite. Too few measurements could be compared to pass or fail our segregation energies in conducting compounds. Against the only one, a loosely measured free energy in NiAl, r²SCAN bound the guest too strongly, by 438% of the measured size."], "members": [{"member": "(112)[1-10] symmetric tilt boundary", "r²SCAN": -0.57, "PBEsol": -0.5, "RPBE": -0.48}, {"member": "Σ5 (310)[001] symmetric tilt boundary", "r²SCAN": -0.3, "PBEsol": -0.2, "RPBE": -0.23}, {"member": "(211) twin boundary", "note": "A form at the boundary that relaxed about 0.2 eV lower isn't counted, since in it the guest or a host's atom moved to the other element's site.", "r²SCAN": -0.41, "PBEsol": -0.38, "RPBE": -0.34}], "agreement": {"margin": 0.05, "all methods": {"on_each_member's_sign": {"agree": 3, "disagree": 0}, "on_each_pair's_order": {"agree": 3, "disagree": 0}}, "PBEsol against r²SCAN": {"on_each_member's_sign": {"agree": 3, "disagree": 0}, "on_each_pair's_order": {"agree": 3, "disagree": 0}, "mean_difference": 0.0667, "mean_absolute_difference_as_percent_of_the_mean_size": 15.6, "mean_absolute_difference_in_changes_between_members_as_percent_of_their_mean_size": 25.9}, "RPBE against r²SCAN": {"on_each_member's_sign": {"agree": 3, "disagree": 0}, "on_each_pair's_order": {"agree": 3, "disagree": 0}, "mean_difference": 0.0767, "mean_absolute_difference_as_percent_of_the_mean_size": 18.0, "mean_absolute_difference_in_changes_between_members_as_percent_of_their_mean_size": 7.4}}}, {"quantity": "change in the ideal work of separation, in eV for each guest, when the boundary is parted into two free faces, with the guest in its lowest form on or just under either face", "methods_and_checks": ["r²SCAN relaxations, from a learned potential's search, with the other methods as single points on those structures, scaled to their own lattices. They're at 0 K, with one guest in a small periodic cell. A guest is kept to its named sort of site, in the bulk too, though it may prefer another. In our tests on 6 cases in conducting compounds, twice the area moved the lowest segregation energy by 0.03 eV on average (3% of the mean size, and at most 0.05 eV), and the change in the work of separation by 0.02 eV on average (2% of the mean size, and at most 0.03 eV). Harder searches on other potentials found a form over 0.05 eV lower, in the bulk or at the boundary, in 1 of 20 random cases, and on the faces in 1 of 20. The wider cells were of NiAl, RuAl and TiN, the searches were in those, ZrN and TaN, and neither had a silicide or an antisite. Too few measurements could be compared to pass or fail our changes to cohesion in conducting compounds. r²SCAN had the right sign for 0 of 2 guests that mechanical tests find to strengthen NiAl's boundaries, or for 2 of 2 with the guest left where the cut finds it. No other compound was checked."], "members": [{"member": "(112)[1-10] symmetric tilt boundary", "note": "A form on the faces that relaxed about 0.2 eV lower isn't counted, since in it the guest or a host's atom moved to the other element's site. So its faces are metastable, and the value of a guest that disturbs them is unsure by up to about 0.7 eV.", "r²SCAN": -1.73, "PBEsol": -1.57, "RPBE": -1.54}, {"member": "Σ5 (310)[001] symmetric tilt boundary", "r²SCAN": -2.08, "PBEsol": -1.96, "RPBE": -1.83}, {"member": "(211) twin boundary", "note": "A form at the boundary that relaxed about 0.2 eV lower isn't counted, since in it the guest or a host's atom moved to the other element's site.", "r²SCAN": -1.83, "PBEsol": -1.64, "RPBE": -1.66}], "agreement": {"margin": 0.05, "all methods": {"on_each_member's_sign": {"agree": 3, "disagree": 0}, "on_each_pair's_order": {"agree": 3, "disagree": 0}}, "PBEsol against r²SCAN": {"on_each_member's_sign": {"agree": 3, "disagree": 0}, "on_each_pair's_order": {"agree": 3, "disagree": 0}, "mean_difference": 0.157, "mean_absolute_difference_as_percent_of_the_mean_size": 8.3, "mean_absolute_difference_in_changes_between_members_as_percent_of_their_mean_size": 20.0}, "RPBE against r²SCAN": {"on_each_member's_sign": {"agree": 3, "disagree": 0}, "on_each_pair's_order": {"agree": 3, "disagree": 0}, "mean_difference": 0.203, "mean_absolute_difference_as_percent_of_the_mean_size": 10.8, "mean_absolute_difference_in_changes_between_members_as_percent_of_their_mean_size": 22.9}}}]}